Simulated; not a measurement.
{"formula": "Rh2CuBi", "space_group": "Fm-3m", "property": "magnetic ground state among collinear orders", "method": {"name": "r²SCAN", "program": "dft", "known_error": "On metals with no moment on V to Ni or in an f shell in our tests, it told rightly whether a magnet has a net moment or is an antiferromagnet in 4 of 7, gave moments to 7 of 18 that have no magnetic order, and made weak magnets' moments several times too large. Its competing phases and elements may have used any of our builds. Put on one zero, their energies agreed within 0.13 meV per atom in nine of ten, but about one magnetic run in fifty ended in another state."}, "notes": ["The moments are spins alone, and a site's is that within a sphere whose radius is about 0.4 of its atom's shortest bond.", "The values with spin–orbit coupling rest on a further run, with no atom moved and the spins started along c. All the others leave it out.", "The polarisation is averaged over about 0.1 eV."], "caution": "Some of these results are doubtful; see the notes after them.", "structure": {"cell": {"a": 6.304}, "sites": [["Rh", "8c", 0.25, 0.25, 0.25], ["Cu", "4a", 0, 0, 0], ["Bi", "4b", 0.5, 0.5, 0.5]], "relaxed_in": "r²SCAN", "starting_structure": "a calculated one from the Alexandria database"}, "values": {"magnetic_order": "ferromagnetic", "kind_of_order_is_decided_in_this_method": false, "net_moment_μB_per_formula_unit": 0.17, "magnetisation_T": 0.031, "site_moments_μB": {"Rh": 0.08}, "spin_polarisation_at_fermi_level_percent": 27, "with_spin_orbit": {"net_spin_moment_μB_per_formula_unit": 0.06}, "without_it_on_the_same_k_points": {"net_spin_moment_μB_per_formula_unit": 0.12}, "list_of_orders": [{"order": "parallel spins", "energy_meV_per_magnetic_atom": 0}, {"order": "no moments", "energy_meV_per_magnetic_atom": 0.3}]}, "ground_state": {"method": "r²SCAN", "program": "dft", "energy_above_hull_meV_per_atom": 102}, "notes_on_the_results": {"notes": ["By their coarse meshes of k-points, the list's energies can be several meV off.", "The magnetic order is undecided, since the lowest states are too close to rank with confidence. The values are for one of them. DFT often gives a metal weak moments that the real one lacks, so this one's may not be real.", "This is the lowest state found from seven collinear starts. The list's distances and energies, per Rh, are from rougher runs with fewer k-points, on the structure relaxed from parallel spins. With the two compared states relaxed and with the full k-points, the best other state lies 0.7 meV per Rh higher.", "Its states at the Fermi level have no value with spin–orbit coupling, since the ground state and the further runs with it and without it don't all have the same net moment, which may or may not be the coupling's doing."]}}